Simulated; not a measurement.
{"formula": "CrP4", "space_group": "C2/c", "property": "relaxed structure and ground state", "method": {"name": "HSEsol", "program": "dft", "in_general": "The crystal is relaxed with density functional theory in a plane-wave PAW code, using HSEsol, a hybrid of PBEsol with a quarter of exact exchange at short range, with spin. DFT starts from a learned potential's guess (PET-MAD or PET-OMat) where that lies near the starting structure, and from the starting structure too where the guess goes far. A few collinear magnetic orders are tried wherever a moment survives, and the relaxation keeps the starting symmetry unless such an order lowers it. All this is at 0 K, for perfectly ordered crystals, without zero-point energy, spin–orbit coupling, a Hubbard U or long-range dispersion forces. Here r²SCAN relaxes each crystal first and searches its magnetic orders. HSEsol then relaxes it again on a coarser k-mesh, and its energy is corrected to the usual mesh by the change that r²SCAN shows between the two. In HSE06, where we tested it, that leaves an error of about 2 meV per atom in an insulator, and up to 20 in a metal. Where both functionals give a crystal no moments and a gap of over 0.15 eV, and r²SCAN shows that the coarser mesh displaces its structure, that is corrected in the same way.", "caveats": ["HSEsol keeps HSE06's screening length, which HSE06's authors chose partly by its agreement with 13 solids' measured band gaps, and this crystal may have been among them."]}, "values": {"volume_Å3_per_atom": 15.17, "density_g_per_cm3": 3.85, "formation_energy_eV_per_atom": -0.327, "band_gap_eV": 0.83, "least_direct_gap_eV": 1.12, "magnetic_order": "antiferromagnetic", "net_spin_moment_μB_per_formula_unit": 0.0, "largest_atomic_spin_moment_μB": 1.68}, "structure": {"cell": {"a": 5.136, "b": 10.774, "c": 5.886, "beta": 111.3}, "sites": [["Cr", "4e", 0, 0.0712, 0.25], ["P", "8f", 0.2273, 0.272, 0.8117], ["P", "8f", 0.2277, 0.4165, 0.3182]], "relaxed_in": "HSEsol", "starting_structure": "a calculated one from the Materials Project", "before_relaxation": {"space_group": "C2/c", "cell": {"a": 5.174, "b": 10.696, "c": 5.725, "beta": 110.62}, "sites": [["Cr", "4e", 0, 0.061, 0.25], ["P", "8f", 0.2263, 0.2801, 0.8097], ["P", "8f", 0.2274, 0.4114, 0.3226]]}}, "notes_on_the_results": {"notes": ["Relaxed CrP₄: space group C2/c, 10 atoms in the primitive cell, 15.17 Å³ per atom, 3.85 g/cm³", "Neighbours: Cr has 6 P (2 at 2.30, 2 at 2.31 and 2 at 2.42 Å) [CrP₆ octahedron, angles 86 to 94°]. P1 has 3 P (1 at 2.18, 1 at 2.20 and 1 at 2.21 Å) and 1 Cr at 2.31 Å. P2 has 2 P at 2.18 and 2.21 Å and 2 Cr at 2.30 and 2.42 Å. The shortest Cr–Cr distance is 3.32 Å.", "Formation energy: −0.327 eV per atom, from antiferromagnetic bcc Cr (space group Im-3m) and black P (space group Cmce; measured enthalpies usually start from red P or else from white P, which lies higher).", "Magnetism: antiferromagnetic, with no net moment. Spins are opposed in all of the Cr–Cr pairs at 3.32 Å. The spins form alternating (1 0 −1) layers, 2.3 Å apart. The moments within atomic spheres, whose radii are about 0.4 of each atom's shortest bond and so grow with it, are Cr ±1.68 μB. This order is the lowest that a search in r²SCAN found from 22 collinear starts. HSEsol didn't give both parallel and opposed spins in states that can be compared, so no energy between orders is given. In r²SCAN itself, the best order with opposed spins lies 5.2 meV per Cr below parallel spins. The parallel state has little or no gap there.", "r²SCAN had relaxed the crystal to 15.54 Å³ per atom.", "Band gap (HSEsol): 0.83 eV, indirect. The least direct gap is 1.12 eV. That is in the zone of the magnetic cell, which is twice as large as the crystal's primitive cell and folds its bands. On this structure r²SCAN's gap is 0.13 eV, and its least direct gap is 0.37 eV."]}, "run_times": {"this_calculation": ["r²SCAN single point, 9 runs: from 7 s (10 atoms, 60 k-points, spin-polarised) to 17 s (10 atoms, 288 k-points) on 4 vCPUs, summing to 1.7 min.", "r²SCAN single point, 34 runs: from 5 s (10 atoms, 240 k-points, spin-polarised, light settings) to 40 s (20 atoms, 360 k-points, spin-polarised) on 16 vCPUs, summing to 8.2 min.", "r²SCAN relaxation, 7 runs: from 7 s (10 atoms, 120 k-points, 6 steps) to 41 s (20 atoms, 60 k-points, spin-polarised, 7 steps) on 16 vCPUs, summing to 2.5 min.", "HSEsol single point, 8 runs: from 96 s (10 atoms, 60 k-points) to 8.5 min (20 atoms, 30 k-points, spin-polarised) on 16 vCPUs, summing to 27 min.", "HSEsol relaxation, 3 runs (spin-polarised): from 6.4 min (10 atoms, 60 k-points, 5 steps) to 18 min (20 atoms, 30 k-points, 5 steps) on 16 vCPUs (Intel Xeon), summing to 34 min.", "r²SCAN single point with band energies, 2 runs (20 atoms, 132 k-points, spin-polarised): 67 s (bands at 45 k-points) and 2.3 min (bands at 165 k-points) on 16 vCPUs (Intel Xeon).", "HSEsol single point with band energies (20 atoms, 24 k-points, bands at 3 k-points, spin-polarised): 9.2 min on 16 vCPUs (Intel Xeon).", "Together these used 23 vCPU-hours."]}}